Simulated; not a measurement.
{"material": "amorphous SiO₂/largely crystalline HfO₂ with an oxide layer of 75% W and 25% Mo", "family": "dipole layers between amorphous silica and largely crystalline hafnia", "design": {"dopant": "W", "codopant": "Mo", "share": 25}, "added_cations_1e14_per_cm2": {"Mo": 1.81, "W": 5.44}, "method": "Learned potentials made this structure. NEP89 quenched the two films, and PET-MAD relaxed them, and then, with every mass set to 25 u, melted the middle of the stack at 5000 K, held it at 3200 K for 4.5 ps, cooled it to 1400 K in 9 ps and then to 100 K, and relaxed it. r²SCAN at 500 eV (PAW, Γ point, dipole correction) then relaxed it for up to 12 steps, towards 0.12 eV/Å. Atoms tagged 0 stayed where the potentials put them, and those tagged 2 moved as one body. The undoped stacks' and crystalline oxides' values were calculated beforehand in the DFT code, with the same PAW files. A threshold shift is the vacuum step of a blank, which is the same stack with a layer of HfO₂, less this stack's.", "check_against_measurements": "This method missed its check: for six elements, differences between mean shifts were 0.32 V off, where 0.25 was allowed and predicting no change gives 0.44. That supports a large change's direction, and not its size. The other quantities are unchecked. No measured shift was compared for Mo. No measured shift was compared for W.", "limits": "There is no silicon channel, gate metal or fixed charge, and the layer was put at the interface by hand. The potentials have no explicit long-range electrostatics. PET-MAD's energies favour large dipoles more than r²SCAN's do, so it probably exaggerates differences between layers. The slab's free faces can set its gap. The melt's height is fixed by an assumed volume for each oxide, which the added thickness mostly repeats.", "note": "This is one small glass. Its step scatters from glass to glass by 0.6 to 1.2 V, depending on the layer, so only the mean of many is a prediction. A state's shares are as the DFT code divides it among the atoms, and another division would give other shares.", "zero_of_the_shifts": "The blank only adds HfO₂ to HfO₂, which should shift nothing, yet its vacuum step lies 0.26 ± 0.05 V from that of the stack with no layer, for an unknown cause. So the zero of these shifts is unsure by about that much, and those from the blank were mostly more negative than the measured ones. This layer's mean shift is negative from the blank and positive from the stack with no layer, so the calculation doesn't show which way it moves a threshold.", "threshold_shift_of_all_cells_V": {"mean": -0.197, "standard_error": 0.074, "cells": 125, "mean_from_the_stack_with_no_layer": 0.069}, "r2SCAN": {"vacuum_step_hafnia_less_silica_eV": -2.874, "slab_gap_eV": 2.18, "highest_filled_state_shares": {"Si": 0.03, "O": 0.96, "Hf": 0.0, "W": 0.0, "Mo": 0.01}, "lowest_empty_state_shares": {"Si": 0.0, "O": 0.41, "Hf": 0.03, "W": 0.43, "Mo": 0.12}, "threshold_shift_V": 1.455, "largest_force_left_eV_per_angstrom": 0.116, "dopants": {"Mo": {"effective_coordination_number": 4.32, "oxygen_bond_angstrom": 1.819, "share_of_its_oxygens_on_Si": 0.33, "share_of_its_oxygens_on_Hf": 0.22}, "W": {"effective_coordination_number": 4.29, "oxygen_bond_angstrom": 1.819, "share_of_its_oxygens_on_Si": 0.08, "share_of_its_oxygens_on_Hf": 0.42}}, "Si_O_Si_bridges": 44, "oxygens_on_one_Si": 8, "O_O_bonds": 0}, "structure_from_the_learned_potentials": {"cell_angstrom": [10.5, 10.5, 31.0], "elements": "Si O O Si Si Si Si O O Si Si O Si O O O O O O Si O O Si O O O O Si O Si O Si O O O O O O Si O O O Si O Si O Si Si O Si O Si Si O O Si O O O O O O O Si O Si O O O O O O O O O Hf Hf Hf O O O Hf O Hf O Hf O Hf Hf Hf O O O Hf O O Hf Hf O O Hf Hf O O O Hf O O Hf O O Hf O O O O O Hf Hf O O Hf O O Hf O O Hf Hf O O O O O O O O O O O Hf O O O W O W O O O O O O O O O O O W O Mo O W O O O O W O O O O O Mo W O", "tags": "00011000001101010111011001100101111101110100111110001101111001001010101012121222221222212211211211212121112211121121212211221222211121121121112211111111111111111111111111111111", "positions_angstrom": [[0.76, 0.581, 5.99], [4.452, 4.374, 8.156], [8.65, 3.185, 6.879], [3.85, 3.401, 12.193], [10.075, 5.177, 10.393], [4.683, 7.5, 6.69], [5.706, 1.906, 6.083], [0.191, 9.733, 6.697], [2.17, 0.05, 5.338], [8.631, 1.666, 6.29], [6.19, 6.895, 10.662], [4.606, 6.961, 10.386], [9.533, 9.768, 7.839], [0.633, 5.291, 13.957], [4.379, 6.017, 6.077], [0.768, 4.465, 11.282], [1.183, 1.844, 6.915], [1.655, 0.383, 10.895], [8.909, 5.355, 11.472], [8.043, 1.51, 11.724], [5.341, 3.475, 5.818], [5.616, 9.983, 9.298], [7.628, 4.508, 11.953], [3.704, 10.429, 7.593], [3.813, 7.754, 8.045], [4.322, 10.112, 11.546], [0.034, 6.699, 10.03], [9.352, 4.511, 7.483], [2.787, 3.875, 6.179], [1.461, 5.232, 12.549], [4.206, 8.718, 5.699], [3.042, 3.154, 18.596], [10.245, 10.032, 9.252], [4.809, 6.758, 16.639], [7.792, 1.563, 13.332], [6.908, 0.475, 11.231], [7.197, 1.58, 5.54], [6.449, 8.381, 11.322], [3.275, 4.284, 9.275], [6.424, 5.512, 11.463], [8.646, 0.603, 7.533], [3.997, 3.881, 10.65], [1.56, 3.396, 7.127], [2.054, 3.38, 8.672], [3.327, 7.196, 9.46], [2.869, 4.506, 12.85], [0.965, 7.669, 10.958], [3.209, 0.751, 11.113], [2.217, 8.205, 10.057], [7.62, 7.162, 7.838], [9.89, 1.242, 5.297], [4.726, 0.668, 8.623], [5.824, 9.825, 10.915], [3.199, 1.936, 12.185], [8.622, 8.436, 7.835], [0.121, 10.372, 10.784], [7.111, 6.816, 9.325], [3.829, 1.375, 9.738], [5.252, 3.216, 13.022], [9.582, 4.357, 9.079], [0.354, 4.46, 6.848], [0.121, 8.924, 11.53], [4.675, 0.869, 5.363], [4.265, 4.461, 6.532], [9.529, 0.932, 11.365], [3.661, 10.243, 5.968], [2.601, 5.756, 9.351], [8.454, 5.859, 7.254], [1.623, 6.794, 12.151], [5.608, 1.663, 7.7], [7.749, 3.025, 11.184], [6.298, 7.531, 6.951], [6.829, 5.732, 19.014], [6.468, 1.559, 25.701], [9.258, 0.193, 19.879], [5.03, 1.558, 24.175], [6.058, 1.666, 20.189], [10.286, 5.053, 24.171], [6.142, 10.307, 23.888], [8.913, 5.052, 25.639], [3.616, 6.813, 23.696], [10.28, 1.557, 24.172], [7.645, 8.24, 21.127], [5.028, 8.559, 24.181], [3.614, 10.311, 23.693], [7.615, 10.306, 25.273], [8.874, 3.298, 23.688], [3.043, 6.754, 21.723], [7.618, 6.806, 25.273], [7.619, 3.303, 25.271], [2.524, 8.713, 21.409], [2.318, 2.27, 14.611], [3.657, 8.563, 25.653], [0.583, 5.03, 20.138], [7.539, 5.603, 21.66], [8.868, 6.808, 23.688], [3.077, 0.182, 21.527], [8.505, 10.175, 21.667], [1.216, 8.558, 25.7], [9.998, 5.03, 22.053], [2.365, 6.808, 25.278], [8.227, 3.628, 21.644], [6.151, 3.306, 23.88], [10.039, 1.306, 22.028], [4.941, 8.036, 21.988], [3.671, 3.439, 21.615], [0.902, 3.305, 23.88], [6.474, 5.054, 25.701], [0.367, 1.646, 20.221], [6.465, 3.496, 20.721], [4.013, 6.399, 20.003], [2.367, 3.305, 25.274], [1.582, 3.291, 19.32], [3.156, 8.628, 18.544], [0.894, 6.807, 23.887], [0.863, 6.938, 21.051], [0.892, 10.309, 23.887], [9.188, 6.924, 21.561], [2.363, 10.309, 25.277], [8.909, 8.558, 25.643], [4.16, 2.797, 19.701], [5.996, 6.736, 20.875], [3.658, 1.558, 25.649], [3.624, 3.304, 23.692], [3.34, 6.508, 18.014], [6.143, 6.808, 23.889], [1.222, 5.055, 25.7], [10.279, 8.558, 24.173], [5.034, 5.055, 24.176], [1.572, 0.009, 19.993], [2.994, 2.162, 17.304], [9.978, 8.754, 22.085], [8.865, 10.308, 23.686], [4.741, 5.192, 22.083], [7.44, 1.402, 21.622], [6.469, 8.557, 25.703], [2.133, 1.95, 21.55], [9.862, 6.283, 16.808], [1.216, 1.561, 25.702], [4.704, 1.578, 22.017], [1.348, 8.445, 19.663], [1.51, 6.416, 18.811], [3.662, 5.056, 25.645], [8.908, 1.552, 25.646], [5.587, 5.608, 15.479], [4.401, 0.193, 19.929], [2.667, 3.371, 15.852], [5.703, 7.875, 19.086], [3.456, 4.53, 17.877], [6.828, 10.176, 19.335], [9.361, 6.163, 19.56], [2.205, 4.822, 21.444], [10.118, 1.843, 18.054], [1.171, 4.198, 16.217], [6.202, 3.814, 15.7], [0.163, 7.892, 14.772], [8.685, 4.184, 17.731], [8.308, 2.339, 15.698], [4.93, 9.394, 18.664], [7.95, 7.946, 17.951], [6.566, 2.62, 14.278], [5.278, 9.871, 17.076], [0.591, 6.415, 15.487], [5.669, 6.401, 13.99], [5.643, 1.369, 14.934], [2.165, 6.788, 16.25], [10.247, 8.869, 18.568], [8.195, 5.992, 17.924], [7.101, 2.077, 18.407], [3.899, 4.612, 15.254], [7.588, 4.243, 13.522], [8.46, 0.071, 17.043], [9.644, 3.381, 20.244], [8.563, 2.389, 17.411], [8.526, 9.584, 18.441], [7.276, 6.016, 16.326]]}, "structure_after_r2SCAN": {"cell_angstrom": [10.5, 10.5, 31.0], "elements": "Si O O Si Si Si Si O O Si Si O Si O O O O O O Si O O Si O O O O Si O Si O Si O O O O O O Si O O O Si O Si O Si Si O Si O Si Si O O Si O O O O O O O Si O Si O O O O O O O O O Hf Hf Hf O O O Hf O Hf O Hf O Hf Hf Hf O O O Hf O O Hf Hf O O Hf Hf O O O Hf O O Hf O O Hf O O O O O Hf Hf O O Hf O O Hf O O Hf Hf O O O O O O O O O O O Hf O O O W O W O O O O O O O O O O O W O Mo O W O O O O W O O O O O Mo W O", "tags": "00011000001101010111011001100101111101110100111110001101111001001010101012121222221222212211211211212121112211121121212211221222211121121121112211111111111111111111111111111111", "positions_angstrom": [[0.76, 0.581, 5.99], [4.452, 4.374, 8.156], [8.65, 3.185, 6.879], [3.746, 3.421, 12.202], [10.035, 5.173, 10.413], [4.683, 7.5, 6.69], [5.706, 1.906, 6.083], [0.191, 9.733, 6.697], [2.17, 0.05, 5.338], [8.631, 1.666, 6.29], [6.167, 6.914, 10.66], [4.585, 6.957, 10.378], [9.533, 9.768, 7.839], [0.535, 5.278, 14.06], [4.379, 6.017, 6.077], [0.698, 4.469, 11.35], [1.183, 1.844, 6.915], [1.606, 0.411, 10.9], [8.863, 5.353, 11.492], [7.99, 1.518, 11.794], [5.341, 3.475, 5.818], [5.619, 10.005, 9.328], [7.574, 4.526, 11.986], [3.704, 10.429, 7.593], [3.813, 7.754, 8.045], [4.266, 10.112, 11.558], [0.006, 6.694, 10.065], [9.352, 4.511, 7.483], [2.787, 3.875, 6.179], [1.36, 5.238, 12.636], [4.206, 8.718, 5.699], [2.429, 3.24, 18.824], [10.203, 10.039, 9.275], [4.235, 6.668, 16.816], [7.715, 1.621, 13.409], [6.832, 0.5, 11.328], [7.197, 1.58, 5.54], [6.407, 8.393, 11.339], [3.26, 4.298, 9.261], [6.387, 5.551, 11.508], [8.646, 0.603, 7.533], [3.923, 3.906, 10.672], [1.56, 3.396, 7.127], [2.054, 3.38, 8.672], [3.306, 7.198, 9.453], [2.766, 4.488, 12.92], [0.936, 7.665, 10.99], [3.166, 0.761, 11.116], [2.2, 8.185, 10.1], [7.62, 7.162, 7.838], [9.89, 1.242, 5.297], [4.726, 0.668, 8.623], [5.779, 9.841, 10.947], [3.143, 1.935, 12.219], [8.622, 8.436, 7.835], [0.074, 10.381, 10.806], [7.103, 6.822, 9.334], [3.82, 1.374, 9.747], [5.168, 3.276, 13.019], [9.582, 4.357, 9.079], [0.354, 4.46, 6.848], [0.101, 8.932, 11.552], [4.675, 0.869, 5.363], [4.265, 4.461, 6.532], [9.465, 0.913, 11.431], [3.661, 10.243, 5.968], [2.575, 5.764, 9.329], [8.454, 5.859, 7.254], [1.534, 6.794, 12.225], [5.608, 1.663, 7.7], [7.702, 3.033, 11.244], [6.298, 7.531, 6.951], [6.276, 5.823, 19.182], [5.794, 1.64, 25.955], [8.612, 0.28, 20.126], [4.356, 1.639, 24.429], [5.452, 1.78, 20.365], [9.612, 5.134, 24.425], [5.469, 10.388, 24.142], [8.239, 5.133, 25.893], [2.943, 6.894, 23.95], [9.606, 1.638, 24.426], [7.038, 8.327, 21.269], [4.354, 8.64, 24.435], [2.941, 10.392, 23.947], [6.942, 10.387, 25.527], [8.201, 3.379, 23.942], [2.438, 6.83, 21.955], [6.944, 6.886, 25.528], [6.945, 3.384, 25.525], [1.937, 8.789, 21.633], [1.717, 2.22, 14.784], [2.983, 8.644, 25.907], [-0.022, 5.13, 20.346], [6.912, 5.696, 21.883], [8.194, 6.889, 23.943], [2.463, 0.262, 21.746], [7.871, 10.264, 21.914], [0.542, 8.639, 25.954], [9.352, 5.124, 22.3], [1.692, 6.889, 25.532], [7.622, 3.719, 21.868], [5.478, 3.387, 24.134], [9.363, 1.386, 22.279], [4.337, 8.07, 22.213], [2.98, 3.51, 21.87], [0.228, 3.386, 24.134], [5.8, 5.135, 25.955], [-0.257, 1.717, 20.476], [5.939, 3.59, 20.838], [3.415, 6.445, 20.24], [1.694, 3.386, 25.528], [0.984, 3.374, 19.573], [2.534, 8.712, 18.766], [0.221, 6.888, 24.141], [0.245, 7.033, 21.29], [0.219, 10.39, 24.141], [8.564, 7.006, 21.774], [1.69, 10.39, 25.531], [8.235, 8.639, 25.898], [3.539, 2.896, 19.953], [5.384, 6.799, 21.05], [2.985, 1.639, 25.904], [2.95, 3.385, 23.946], [2.789, 6.591, 18.219], [5.47, 6.89, 24.144], [0.548, 5.136, 25.954], [9.606, 8.639, 24.427], [4.361, 5.136, 24.431], [0.952, 0.088, 20.25], [2.376, 2.202, 17.56], [9.324, 8.831, 22.352], [8.191, 10.389, 23.94], [4.1, 5.238, 22.336], [6.754, 1.451, 21.844], [5.795, 8.638, 25.958], [1.472, 2.017, 21.811], [9.302, 6.275, 16.917], [0.542, 1.642, 25.956], [4.052, 1.678, 22.265], [0.751, 8.517, 19.89], [0.949, 6.492, 19.055], [2.988, 5.138, 25.9], [8.235, 1.633, 25.9], [5.014, 5.507, 15.645], [3.777, 0.283, 20.146], [2.048, 3.307, 16.037], [5.049, 7.929, 19.232], [2.83, 4.606, 18.102], [6.176, 10.247, 19.504], [8.784, 6.242, 19.776], [1.553, 4.92, 21.711], [9.576, 1.922, 18.328], [0.561, 4.182, 16.379], [5.866, 3.849, 15.722], [-0.333, 7.767, 14.826], [8.125, 4.224, 17.981], [7.968, 2.407, 15.893], [4.306, 9.488, 18.866], [7.38, 8.015, 18.144], [6.433, 2.668, 14.287], [4.572, 9.967, 17.263], [0.11, 6.336, 15.612], [5.12, 6.276, 14.149], [5.503, 1.38, 14.86], [1.596, 6.821, 16.469], [9.624, 8.952, 18.856], [7.64, 6.045, 18.075], [6.527, 2.132, 18.581], [3.382, 4.451, 15.486], [7.501, 4.26, 13.564], [7.911, 0.16, 17.303], [9.054, 3.458, 20.501], [8.035, 2.424, 17.626], [7.896, 9.646, 18.692], [6.696, 6.046, 16.529]]}, "run_times": ["melt and quench of 2 cells with the learned potential PET-MAD, 64 runs (176 atoms): 2,081 to 5,469 s each on 4 vCPUs (AMD EPYC, Intel Xeon).", "r²SCAN relaxation, 127 runs (176 atoms): 154 to 815 s each on 16 vCPUs (AMD EPYC, Intel Xeon).", "HSE06 single point, 4 runs (176 atoms): 682 to 804 s each on 16 vCPUs (AMD EPYC, Intel Xeon)."]}